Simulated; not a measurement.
{"formula": "ZrS2", "space_group": "R-3m", "property": "quasiparticle band gap", "method": {"name": "G₀W₀ from r²SCAN, without phonons or spin–orbit coupling, but for the values that name the coupling", "program": "dft", "known_error": "In our tests on nine chalcogenides, nitrides and silicides of early transition metals, G₀W₀ from r²SCAN missed the measured gap by 0.15 eV on average, and was usually too wide."}, "notes": ["For the gap with spin–orbit coupling, each band edge is moved as the coupling moves it in r²SCAN.", "The DFT code gives the quasiparticle levels, and our own scripts extrapolate them in plane waves and k-points and interpolate them onto a denser mesh of k-points.", "Coordinates of k are in the reciprocal axes of the conventional cell."], "structure": {"cell": {"a": 3.676, "c": 35.553}, "sites": [["Zr", "6c", 0, 0, 0.0824], ["S", "6c", 0, 0, 0.2104], ["S", "6c", 0, 0, 0.3752]], "relaxed_in": "r²SCAN+rVV10", "starting_structure": "a calculated one from the Alexandria database"}, "values": {"band_gap_eV": 1.88, "gap_type": "indirect", "valence_top_at": "near k = (0.06, 0.06, 0)", "conduction_bottom_at": "zone-boundary point k = (0.5, 0, 0.5)", "least_direct_gap_eV": 2.65, "least_direct_gap_at": "Γ", "numerical_error_eV": 0.06, "quasiparticle_weight_at_valence_top": 0.75, "quasiparticle_weight_at_conduction_bottom": 0.76, "gap_between_the_same_states_in_r²SCAN_eV": 1.15, "gap_between_the_same_states_with_bare_exchange_eV": 7.8, "band_gap_with_spin_orbit_eV": 1.88, "least_direct_gap_with_spin_orbit_eV": 2.63}, "measured": ["Measured on ZrS2 (phase not stated): band gap 1.68 eV (indirect).", "Measured on ZrS2 (P-3m1): band gap 1.78 eV (single crystal, optical absorption)."], "ground_state": {"method": "r²SCAN+rVV10", "program": "dft", "energy_above_hull_meV_per_atom": 0, "band_gap_eV": 1.13, "magnetic_order": "none"}, "notes_on_the_results": {"notes": ["G₀W₀ starts from r²SCAN without rVV10, whose gap on this structure is 1.15 eV.", "On 128 k-points, with the screening and the empty bands cut off at 100 eV, G₀W₀'s gap is an unconverged 1.80 eV. Extrapolating the mesh, from 49 and 128 points, changes that by 0.00 eV. Extrapolating the basis, by runs with harder PAW files and cutoffs of up to 260 eV on a coarser mesh, and by a remainder that is fitted to higher cutoffs in small cells, changes it by +0.08 eV. An edge lies between the mesh's points, where the correction is interpolated. The numerical error is about ±0.06 eV, mostly from the basis.", "Spin–orbit coupling changes r²SCAN's gap by under 0.02 eV."]}, "run_times": {"this_property": ["G₀W₀@r²SCAN quasiparticle energies with their ground state, 4 runs (6 atoms): from 9 s (16 k-points, 339 bands, 100 eV screening cutoff) to 25 s (16 k-points, 692 bands, 165 eV screening cutoff) on 4 vCPUs (Intel Xeon), summing to 66 s.", "G₀W₀@r²SCAN quasiparticle energies with their ground state, 2 runs (6 atoms): 20 s (16 k-points, 1,345 bands, 260 eV screening cutoff) and 24 s (128 k-points, 339 bands, 100 eV screening cutoff) on 16 vCPUs (Intel Xeon).", "r²SCAN+rVV10 single point with band energies, 2 runs (6 atoms, 100 k-points): 5 s (bands at 2 k-points) and 9 s (bands at 21 k-points) on 4 vCPUs (Intel Xeon).", "r²SCAN single point, 2 runs (6 atoms): 6 s (100 k-points) and 7 s (338 k-points) on 4 vCPUs (AMD EPYC).", "r²SCAN single point with band energies, 3 runs (6 atoms, 100 k-points): from 5 s (bands at 8 k-points) to 9 s (bands at 61 k-points) on 4 vCPUs (AMD EPYC), summing to 20 s.", "r²SCAN+SOC single point with band energies (6 atoms, 100 k-points, with a search for the band edges over many further k-points): 6 s on 16 vCPUs (Intel Xeon).", "r²SCAN single point with band energies (6 atoms, 100 k-points, bands at 2 k-points): 7 s on 4 vCPUs (Intel Xeon).", "Together these used 21 vCPU-minutes."]}}